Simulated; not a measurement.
{"formula": "Li2ZnSiO4", "space_group": "P2_1/c", "property": "relaxed structure and formation energy", "method": {"name": "r²SCAN", "program": "dft", "known_error": "On oxides and halides in our tests, it missed measured formation enthalpies by 0.07 eV per atom and volumes by 1% on average. Its competing phases and elements may have used one too. Put on one zero, their energies agreed within 0.13 meV per atom in nine of ten, but about one magnetic run in fifty ended in another state."}, "notes": ["A learned potential took the relaxation's first steps, and DFT finished it. No distortion of lower symmetry was looked for, except any that an order of spins or orbitals brings, so the crystal may be unstable against one.", "The hull is built from a list of measured and predicted phases of these elements, in the same method. Most of those were relaxed by a learned potential and then loosely by DFT, which in a few left the potential's cell as it was.", "A label such as Li1 counts that element's sites, in the structure's order.", "The formation energy is relative to bcc Li, hcp Zn, diamond Si and O₂ molecules.", "A real form can lie above another if it is made at high pressure or temperature. DFT can also misrank two forms, as r²SCAN puts rutile above anatase, and hcp Co above bcc.", "The gap in r²SCAN is typically 20 to 30% too narrow, by our tests."], "values": {"formation_energy_eV_per_atom": -2.493, "energy_above_hull_meV_per_atom": 6, "cohesive_energy_eV_per_atom": 5.07, "band_gap_eV": 4.58, "gap_is_direct": true, "least_direct_gap_eV": 4.58, "density_g_per_cm3": 3.42, "volume_Å3_per_atom": 10.39, "magnetic_order": "none", "dimensions_of_bonding": 3, "is_polar": false, "nearest_neighbours_Å": {"Si–O": 1.63, "Li–O": 1.93, "Zn–O": 1.94}, "neighbours": {"Li1": "4 O at 1.93 to 2.05 Å [LiO₄, with angles of 92 to 127°]", "Li2": "4 O (2 at 1.93, 1 at 1.96 and 1 at 2.00 Å) [LiO₄ tetrahedron, angles 97 to 117°]", "Zn": "4 O (2 at 1.94, 1 at 1.96 and 1 at 2.00 Å) [ZnO₄ tetrahedron, angles 95 to 117°]", "Si": "4 O (1 at 1.63 and 3 at 1.64 Å) [SiO₄ tetrahedron]", "O1, O2, O3 and O4": "1 Si at 1.63 to 1.64 Å, 2 Li at 1.93 to 2.05 Å and 1 Zn at 1.94 to 2.00 Å"}, "shortest_distances_of_other_pairs_Å": {"Li–Li": 2.65, "Li–Zn": 2.73, "Li–Si": 2.99, "Zn–Si": 3.06, "Zn–Zn": 3.99}, "lowest_mixture_of_other_formulas": [{"formula": "Li2SiO3", "space_group": "Cmc2_1", "share_of_atoms": 0.75, "formation_energy_eV_per_atom": -2.734, "structure_is_from": "the Materials Project"}, {"formula": "ZnO", "space_group": "P6_3mc", "share_of_atoms": 0.25, "formation_energy_eV_per_atom": -1.636, "structure_is_from": "the Materials Project"}], "energy_above_that_mixture_meV_per_atom": -33}, "structure": {"cell": {"a": 5.023, "b": 10.603, "c": 7.97, "beta": 128.45}, "sites": [["Li", "4e", 0.0388, 0.0761, 0.2405], ["Li", "4e", 0.1843, 0.1634, 0.9944], ["Zn", "4e", 0.3099, 0.665, 0.0003], ["Si", "4e", 0.4345, 0.0874, 0.7471], ["O", "4e", 0.1075, 0.0893, 0.7466], ["O", "4e", 0.2443, 0.6604, 0.5388], ["O", "4e", 0.3252, 0.16, 0.5309], ["O", "4e", 0.4489, 0.0574, 0.2453]], "relaxed_in": "r²SCAN", "before_relaxation": {"source": "a calculated one from the Materials Project", "space_group": "P2_1/c", "cell": {"a": 5.108, "b": 10.735, "c": 8.088, "beta": 128.57}, "sites": [["Li", "4e", 0.0382, 0.0753, 0.2401], ["Li", "4e", 0.185, 0.1632, 0.9935], ["Zn", "4e", 0.3095, 0.6645, 0.0014], ["Si", "4e", 0.436, 0.0881, 0.7462], ["O", "4e", 0.1107, 0.0894, 0.7457], ["O", "4e", 0.2432, 0.6604, 0.5395], ["O", "4e", 0.3268, 0.1603, 0.5305], ["O", "4e", 0.445, 0.0564, 0.2438]]}}, "notes_on_the_results": {"notes": ["Through its 4 O, Li1 shares edges with 1 Li and 1 Zn, and corners with 2 Li (Li–O–Li 99 to 108°), 2 Zn and 4 Si. Through its 4 O, Li2 shares an edge with 1 Li, and corners with 2 Li (Li–O–Li 99 to 108°), 4 Zn and 4 Si. Through its 4 O, Zn shares an edge with 1 Li, and corners with 6 Li and 4 Si. Through its 4 O, Si shares corners with 8 Li and 4 Zn.", "The crystal lies 6 meV per atom above another structure of this formula, one from OQMD in space group Pc. That structure has a formation energy of −2.499 eV per atom and 10.2 Å³ per atom, and is listed with 16 atoms in its primitive cell. On its own mesh of k-points, that structure's gap is 4.7 eV in r²SCAN.", "The relaxed crystal is itself among the listed phases, one from the Materials Project, and the Materials Project or the COD lists a sample in its space group.", "No moments survive from a start with parallel spins.", "The band gap is direct, at Γ."]}, "run_times": {"relaxation_and_ground_state": ["The learned potential PET-MAD, first guess at the structure, which DFT may not use (32 atoms): 11 s on 4 vCPUs (AMD EPYC).", "r²SCAN single point, 2 runs (32 atoms): 10 s (36 k-points, spin-polarised) and 12 s (120 k-points) on 16 vCPUs (AMD EPYC).", "r²SCAN relaxation (32 atoms, 36 k-points, 5 steps): 12 s on 16 vCPUs (AMD EPYC).", "r²SCAN single point with band energies, 3 runs (32 atoms, 36 k-points): from 7 s (bands at 15 k-points) to 13 s (bands at 91 k-points) on 16 vCPUs (AMD EPYC), summing to 29 s.", "Together these used 18 vCPU-minutes."]}}